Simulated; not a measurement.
{"formula": "Hf3Pt4Bi2Sb2", "space_group": "I-42m", "property": "Seebeck coefficient against doping and temperature", "of": {"carriers": "holes"}, "method": {"name": "Boltzmann equation at a constant relaxation time, on HSE06's bands with spin–orbit coupling, as our own script fitted them to its levels and r²SCAN's", "program": "The DFT code and BoltzTraP2 26.3.1", "known_error": "In our tests on 16 doped crystals with gaps under 1 eV in r²SCAN, it missed 66 measured coefficients by 20 μV/K in the median, and nine in ten by under 70."}, "notes": ["BoltzTraP2 interpolated the bands from 251 k-points that symmetry leaves distinct, and misses further points near the edges by about 2 meV.", "In an intermetallic compound of a transition metal, HSE06 can make the gap far too wide.", "Each mass is that of one parabolic band with as many holes and the same conductivity or Seebeck coefficient. Those are of the holes alone, and count the undoped crystal's own among them.", "The values without an axis are for grains of all orientations side by side.", "While one sign of carrier conducts, the coefficient depends on how the relaxation time changes with energy, and not on its length. The second set of values has scattering in proportion to the density of states, which in doped crystals missed measurements by more, nearly always falling short, and sometimes had the wrong sign.", "The highest power factor is sought among the dopings of 10¹⁷ to 10²¹ per cm³ that give the coefficient the carriers' own sign, and leave the Fermi level within 0.5 eV of the gap.", "Doping only moves the Fermi level in the static crystal's bands, which is crude at 10²¹ per cm³. Phonon drag and polarons are left out, and whether the crystal can be so doped or so heated isn't calculated.", "The remaining notes are on the crystal's structure and ground state.", "Without spin–orbit coupling, the gap in r²SCAN of a compound of Pb, Bi or Po can be far wider than the real one, as it is in PbTe and Bi₂Te₃."], "caution": "Some of these results are doubtful; see the notes after them.", "structure": {"cell": {"a": 6.406, "c": 12.699}, "sites": [["Hf", "2a", 0, 0, 0], ["Hf", "4d", 0, 0.5, 0.25], ["Pt", "8i", 0.2323, 0.2323, 0.1354], ["Bi", "4c", 0, 0.5, 0], ["Sb", "4e", 0, 0, 0.2668]], "relaxed_in": "r²SCAN", "starting_structure": "a calculated one from the Open Quantum Materials Database"}, "values": {"net_doping_per_cm3": [1e+18, 1e+19, 1e+20, 1e+21], "seebeck_coefficient_microvolt_per_K": {"300 K": [516, 322, 151, 43], "600 K": [616, 423, 233, 83], "900 K": [157, 462, 285, 114]}, "seebeck_coefficient_with_scattering_by_density_of_states_microvolt_per_K": {"300 K": [431, 238, 87, 8], "600 K": [508, 345, 163, 31], "900 K": [-334, 293, 214, 58]}, "seebeck_coefficient_by_axis_microvolt_per_K": {"a": {"300 K": [514, 319, 146, 38], "600 K": [608, 416, 226, 75], "900 K": [135, 452, 276, 104]}, "c": {"300 K": [549, 360, 207, 68], "600 K": [683, 489, 296, 120], "900 K": [327, 528, 343, 153]}}, "conductivity_over_relaxation_time_1e18_per_ohm_m_s": {"300 K": [0.06, 0.59, 5.5, 37], "600 K": [0.049, 0.49, 4.7, 34], "900 K": [0.1, 0.42, 3.9, 31]}, "conductivity_over_relaxation_time_by_axis_1e18_per_ohm_m_s": {"a": {"300 K": [0.084, 0.83, 7.6, 46], "600 K": [0.067, 0.66, 6.2, 42], "900 K": [0.13, 0.54, 5.1, 37]}, "c": {"300 K": [0.011, 0.11, 1.2, 19], "600 K": [0.015, 0.15, 1.6, 19], "900 K": [0.034, 0.17, 1.7, 18]}}, "undoped_seebeck_coefficient_microvolt_per_K": {"600 K": -176, "900 K": -126}, "undoped_seebeck_coefficient_with_scattering_by_density_of_states_microvolt_per_K": {"600 K": -569, "900 K": -392}, "undoped_seebeck_coefficient_by_axis_microvolt_per_K": {"a": {"600 K": -187, "900 K": -143}, "c": {"600 K": -54, "900 K": 26}}, "undoped_conductivity_over_relaxation_time_1e18_per_ohm_m_s": {"600 K": 0.0058, "900 K": 0.11}, "undoped_conductivity_over_relaxation_time_by_axis_1e18_per_ohm_m_s": {"a": {"600 K": 0.008, "900 K": 0.14}, "c": {"600 K": 0.0015, "900 K": 0.031}}, "undoped_carriers_of_each_sign_per_cm3": {"600 K": 4e+16, "900 K": 8.3e+17}, "fermi_level_below_the_valence_band_top_eV": {"300 K": [-0.09, -0.02, 0.06, 0.23], "600 K": [-0.24, -0.12, 0.01, 0.21], "900 K": [-0.39, -0.24, -0.06, 0.19]}, "conductivity_mass_in_electron_masses": {"300 K": [0.47, 0.48, 0.51, 0.76], "600 K": [0.57, 0.58, 0.6, 0.82], "900 K": [0.69, 0.69, 0.71, 0.91]}, "seebeck_mass_in_electron_masses": {"300 K": [1.2, 1.2, 1.3, 1.5], "600 K": [1.3, 1.3, 1.4, 1.5], "900 K": [1.4, 1.4, 1.4, 1.4]}, "highest_power_factor_over_relaxation_time_1e10_W_per_m_K2_s": {"300 K": 13, "600 K": 30, "900 K": 45}, "doping_at_that_power_factor_per_cm3": {"300 K": 1e+20, "600 K": 3e+20, "900 K": 5e+20}, "seebeck_coefficient_at_that_power_factor_microvolt_per_K": {"300 K": 136, "600 K": 152, "900 K": 166}, "gap_of_these_bands_eV": 0.71}, "ground_state": {"method": "r²SCAN", "program": "dft", "energy_above_hull_meV_per_atom": 21, "magnetic_order": "none"}, "notes_on_the_results": {"notes": ["The bands are r²SCAN's, corrected by a fit to HSE06's own levels at 35 k-points. Near the edges the fit misses a point that is left out of it by about 5 meV, on average.", "The bands have a gap of 0.71 eV, against a gap of 0.54 eV in r²SCAN with spin–orbit coupling.", "Within 0.3 eV of their top, the valence bands have maxima at the zone-boundary point k = (0.5, 0.5, 0) (2 valleys), at Γ (one valley, 0.06 eV lower) and at Γ (one valley, 0.08 eV lower). Here k is in the reciprocal axes of the conventional cell. Valleys with a barrier of under 15 meV between them count as one.", "The undoped crystal's own electrons and holes change the coefficient by 10 μV/K or more up to 10¹⁹ per cm³ at 900 K, and the second set's often at heavier doping and lower temperature too. Those values hang on the gap, and on giving electrons and holes the same relaxation time.", "The undoped values hang on the gap, and the coefficient above all on the assumption that electrons and holes have the same relaxation time. At 600 K they hold only for a perfect crystal, since a real one's defects can outnumber so few carriers. At 300 K the gap is too wide for the sums to give them."]}, "run_times": {"this_property": ["r²SCAN+SOC single point with band energies, 8 runs (11 atoms, 75 k-points): from 11 s (bands at 5 k-points) to 83 s (bands at 70 k-points) on 16 vCPUs, summing to 6.5 min.", "Gaussian-process model of a hybrid's correction to the bands, 3 runs: 2 to 3 s each on 4 vCPUs (AMD EPYC), summing to 8 s.", "HSE06+SOC single point with band energies, 4 runs (11 atoms, 16 k-points, light settings): from 1.9 min (bands at 6 k-points) to 8.5 min (bands at 9 k-points) on 32 vCPUs (Intel Xeon), summing to 15 min.", "BoltzTraP2, band interpolation and Boltzmann transport (11 atoms, 20 bands, 251 irreducible k-points): 16 s on 4 vCPUs (AMD EPYC).", "BoltzTraP2, band interpolation and search for valleys (11 atoms, 20 bands, 251 irreducible k-points): 11 s on 4 vCPUs (AMD EPYC).", "Together these used 9.9 vCPU-hours."]}}